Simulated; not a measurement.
{"formula": "SmEuCuS3", "space_group": "Pnma", "property": "refractive index and optical absorption", "method": {"name": "r²SCAN by independent particles, moved to HSE06's gap, without excitons, local fields, phonons or spin–orbit coupling", "program": "our DFT code"}, "notes": ["Optical spectrum by independent particles, in our DFT code with r²SCAN, without excitons, local fields, phonons or spin–orbit coupling. Every transition is moved up by 1.25 eV, which makes the least direct gap 1.38 eV, as in HSE06. That is also its band gap.", "The remaining notes are on the crystal's structure and ground state.", "Sm is calculated as trivalent, with its 4f electrons held in the core, so their moment and levels are left out. Its PAW file is pslibrary's, regenerated with an added f projector that was set by agreement with VASP.", "r²SCAN can make the volume of a compound of divalent Eu 5% too small. Sm's empty 4f level may really lie below the conduction band, and narrow the gap.", "r²SCAN puts europium's filled 4f states too high, so the real gap may be much wider than r²SCAN's.", "r²SCAN can choose the wrong magnetic order, or give one to a crystal that really has none."], "caution": "Some of these results are doubtful; see the notes after them.", "values": {"refractive_index_at_589_nm": null, "onset_of_direct_absorption_at_1_per_μm_eV": null}, "structure": {"cell": {"a": 10.481, "b": 3.941, "c": 12.754}, "sites": [["Sm", "4c", 0.0206, 0.25, 0.2344], ["Eu", "4c", 0.2889, 0.25, 0.9985], ["Cu", "4c", 0.2295, 0.25, 0.725], ["S", "4c", 0.0491, 0.25, 0.6182], ["S", "4c", 0.263, 0.25, 0.3291], ["S", "4c", 0.3914, 0.25, 0.601]], "relaxed_in": "r²SCAN", "starting_structure": "a calculated one from the Materials Project"}, "ground_state": {"method": "r²SCAN", "program": "our DFT code", "energy_above_hull_meV_per_atom": 0, "magnetic_order_without_the_4f_moments_of_Sm": "antiferromagnetic", "kind_of_order_is_decided_in_this_method": false}, "notes_on_the_results": {"notes": ["The unshifted direct gap is under 0.15 eV. The dipoles grow as one over that gap, and a shift doesn't shrink them, so the absorption near the edge can be far too high. So none of the figures in these notes is given as a value.", "The transition across r²SCAN's least direct gap, at Γ, is weak: its Kane energy 2|p|²/m is 0.05 eV, as a mean over polarisations (0.00 along a, 0.11 along b and 0.03 along c). That is summed over the 5 transitions within about 0.03 eV of the lowest. The first one at that point whose mean Kane energy is 1 eV or more lies 3.03 eV higher. But absorption is strong just above that gap, from transitions at other k-points, so this one doesn't describe the edge, which is given no Kane energy.", "Averaged over polarisations, absorption reaches 1 per μm (10⁴ cm⁻¹) at 1.38 eV, which is at the band gap of 1.38 eV, and 10 per μm at 1.47 eV. At 589 nm (2.10 eV) it is 9.8 per μm.", "Some polarisation reaches 1 per μm at 1.38 eV, and at 1.49 eV all of them do, a spread of 0.11 eV. By axis, it is first reached at 1.49 eV along a, 1.38 eV along b and 1.40 eV along c.", "Up to 8 eV, the mean ε₂, smoothed by 0.1 eV, has peaks of 5.4 at 1.6 eV, 2.3 at 2.8 eV and 10 at 5.1 eV.", "With the ions held, the mean permittivity is 7.50 in the static limit, for a long-wave index of 2.74 and a birefringence of 0.286. At 589 nm the mean refractive index is 2.42 (2.55 along a, 2.21 along b and 2.50 along c), with a birefringence of 0.336. That photon's energy lies above the direct gap, so the index there is the real part of a complex one, and can change fast with the wavelength. The mean index rises by 0.1603 from 656 to 486 nm, for an Abbe number of 8.9, which doesn't count, since the crystal absorbs at or near those wavelengths.", "Sunlight (AM1.5G) offers 33.7 mA/cm² above the band gap of 1.38 eV, of which a film 500 nm thick on a mirror, with no reflection at its front, absorbs 33.6. With only the radiative loss of a perfect absorber with that gap, the film's efficiency would be 33.5%.", "The shift exceeds the gap that it corrects, so the strength of the absorption near the edge is uncertain. In a magnet one shift for all transitions is crude, and those within an ion's own shell, which colour many such crystals, are missing. The 4f electrons of Sm are held in the core, so every transition from or to them is missing. r²SCAN misplaces the f levels of Eu, so the transitions from or to them are unreliable.", "The remaining notes are on the crystal's structure and ground state.", "Learned potentials relaxed some other structures of this formula and put them higher, and DFT didn't calculate them, so one may still be lower.", "The magnetic order is undecided, since the lowest states are too close to rank with confidence."], "on_the_method": {"known_error": "Our tests don't cover a spectrum that fails its checks."}}, "run_times": {"this_property": ["Our DFT code, HSE06 single point with band energies (24 atoms, 12 k-points, bands at 5 k-points, spin-polarised): 15 min on 16 vCPUs (AMD EPYC).", "Our DFT code, r²SCAN single point with independent-particle optics (24 atoms, 84 k-points, 42-point k-mesh for the optics, 297 bands, k·p interpolation between the k-points, spin-polarised): 3.1 min on 16 vCPUs (AMD EPYC).", "Our DFT code, r²SCAN single point with independent-particle optics (24 atoms, 84 k-points, 1 k-point for the optics, 98 empty bands, spin-polarised): 2.3 min on 16 vCPUs (AMD EPYC).", "Together these used 5.5 vCPU-hours."]}}